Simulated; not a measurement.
{"formula": "VO(OH)", "space_group": "Pnma", "property": "magnetic ground state among collinear orders", "method": {"name": "r²SCAN+U (U = 1 eV on V)", "program": "dft", "known_error": "On oxides and halides with a U in our tests, it told rightly whether a magnet has a net moment or is an antiferromagnet in 158 of 184, missed measured ordered moments by 0.3 μB on average, and gave an order to 10 of 11 that really have none. Its competing phases and elements may have used any of our builds. Put on one zero, their energies agreed within 0.13 meV per atom in nine of ten, but about one magnetic run in fifty ended in another state."}, "notes": ["The moments are spins alone, and a site's is that within a sphere whose radius is about 0.4 of its atom's shortest bond.", "A label such as O1 counts that element's sites, in the structure's order.", "In our tests on oxides, the gap in r²SCAN with a U missed measured ones by 0.5 eV on average, and was about as often too wide as too narrow."], "caution": "Some of these results are doubtful; see the notes after them.", "structure": {"cell": {"a": 9.863, "b": 3.086, "c": 4.621}, "sites": [["V", "4c", 0.1462, 0.25, 0.0521], ["O", "4c", 0.2978, 0.25, 0.7944], ["O", "4c", 0.4449, 0.25, 0.3068], ["H", "4c", 0.415, 0.25, 0.1048]], "relaxed_in": "r²SCAN+U (U = 1 eV on V)", "starting_structure": "a calculated one from the Materials Project"}, "values": {"magnetic_order": "ferromagnetic", "kind_of_order_is_decided_in_this_method": true, "net_moment_μB_per_formula_unit": 2.0, "magnetisation_T": 0.66, "site_moments_μB": {"V": 1.53, "O1": -0.04}, "list_of_orders": [{"order": "parallel spins", "energy_meV_per_magnetic_atom": 0}, {"order": "spins opposed in none of the V–V pairs at 3.09 Å, all at 3.31 Å and all at 5.26 Å", "energy_meV_per_magnetic_atom": 3.7}, {"order": "spins opposed in half of the V–V pairs at 3.09 Å, 1/4 at 3.31 Å and half at 5.26 Å", "energy_meV_per_magnetic_atom": 12.4}, {"order": "spins opposed in all of the V–V pairs at 3.09 Å, half at 3.31 Å and none at 5.26 Å", "energy_meV_per_magnetic_atom": 22}]}, "ground_state": {"method": "r²SCAN+U", "program": "dft", "energy_above_hull_meV_per_atom": 0}, "notes_on_the_results": {"notes": ["By their coarse meshes of k-points, the list's energies can be several meV off.", "This is the lowest state found from 16 collinear starts. The list's distances and energies, per V, are from rougher runs with fewer k-points, on the structure relaxed from parallel spins. With the full k-points, and relaxed only where that promised a gain, the best other state lies 3.7 meV per V higher. The list leaves out further states, from +22 up.", "The electrons with a U may settle in several states, and this is the lowest that a search found in this cell."]}}